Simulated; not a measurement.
{"formula": "SrMoF7", "space_group": "P2_1", "property": "infrared spectrum", "method": {"name": "r²SCAN+U (U = 2.7 eV on Mo), from the harmonic vibrations at Γ and the Born charges, with those charges from Berry phases, and with the electronic permittivity in HSE06", "program": "dft", "known_error": "In our tests of r²SCAN on 200 measured infrared and Raman lines of 41 crystals, half of the frequencies were within 1.6% and nine in ten within 7%, soft ones worst, but no intensity was compared with a measurement; none of those tests was on a magnet."}, "notes": ["In our tests HSE06's electronic permittivity was 5% below the measured one in MnO, and 7 to 25% below PBEsol+U's in four oxides.", "By symmetry, the optical modes are 26A + 25B, seen in both Raman and infrared spectra.", "Only a few kinds of bond are examined in naming a mode's motion, so it may also stretch others.", "The lines are at their harmonic, transverse frequencies. Stability away from Γ wasn't calculated. Intensities are areas, averaged over directions and for a mole of the formula as it's written. A relative one has the largest as 100. Brackets give the direction of the field that is absorbed. Only the main shares of the kinetic energy are given.", "The remaining notes are on the crystal's structure and ground state.", "The gap in r²SCAN+U may be too narrow, but a U on Mo or W can also open a gap in a crystal that is really a metal.", "r²SCAN+U can choose the wrong magnetic order, or give one to a crystal that really has none.", "A U can give moments to a compound with one d electron that really has none, as it does the metal SrVO₃, and VO₂, whose ions really pair.", "With a U, an order of the d orbitals can distort a crystal far more than it really does."], "caution": "The crystal's structure or ground state is in some doubt; see the notes after the results.", "structure": {"cell": {"a": 4.887, "b": 7.178, "c": 6.654, "beta": 95}, "sites": [["Sr", "2a", 0.0334, 0, 0.3129], ["Mo", "2a", 0.4624, 0.9955, 0.7795], ["F", "2a", 0.1708, 0.9812, 0.9515], ["F", "2a", 0.1949, 0.8224, 0.6368], ["F", "2a", 0.2004, 0.1807, 0.6486], ["F", "2a", 0.302, 0.2836, 0.198], ["F", "2a", 0.309, 0.7107, 0.2279], ["F", "2a", 0.364, 0.5101, 0.9441], ["F", "2a", 0.4324, 0.4987, 0.4982]], "relaxed_in": "r²SCAN+U (U = 2.7 eV on Mo)", "starting_structure": "a guess, made by putting other elements into another crystal's structure, and relaxing or resizing it with learned potentials"}, "values": {"infrared_active_lines": 51, "strongest_line_cm-1": 519, "its_intensity_km_per_mol": 665, "total_intensity_km_per_mol": 2759, "highest_polar_longitudinal_frequency_cm-1": 682, "lines": [{"frequency_cm-1": 38, "symmetry": "B (⊥ b)", "relative_intensity": 0, "raman_active": true, "kinetic_energy": "F 93%", "motion": "turns MoF₇ groups"}, {"frequency_cm-1": 64, "symmetry": "A (∥ b)", "relative_intensity": 2, "raman_active": true, "kinetic_energy": "F 88%", "motion": "bends MoF₇ groups"}, {"frequency_cm-1": 78, "symmetry": "A (∥ b)", "relative_intensity": 0, "raman_active": true, "kinetic_energy": "Sr 36%, F 32%, Mo 32%", "motion": "shifts MoF₇ groups"}, {"frequency_cm-1": 83, "symmetry": "A (∥ b)", "relative_intensity": 0, "raman_active": true, "kinetic_energy": "F 59%, Mo 37%", "motion": "shifts MoF₇ groups"}, {"frequency_cm-1": 84, "symmetry": "B (⊥ b)", "relative_intensity": 0, "raman_active": true, "kinetic_energy": "F 66%, Sr 18%, Mo 16%"}, {"frequency_cm-1": 90, "symmetry": "A (∥ b)", "relative_intensity": 1, "raman_active": true, "kinetic_energy": "F 70%, Sr 30%", "motion": "turns MoF₇ groups"}, {"frequency_cm-1": 96, "symmetry": "A (∥ b)", "relative_intensity": 0, "raman_active": true, "kinetic_energy": "Sr 53%, F 47%"}, {"frequency_cm-1": 98, "symmetry": "B (⊥ b)", "relative_intensity": 11, "raman_active": true, "kinetic_energy": "F 63%, Sr 34%"}, {"frequency_cm-1": 106, "symmetry": "A (∥ b)", "relative_intensity": 0, "raman_active": true, "kinetic_energy": "F 65%, Sr 33%", "motion": "turns MoF₇ groups"}, {"frequency_cm-1": 107, "symmetry": "B (⊥ b)", "relative_intensity": 10, "raman_active": true, "kinetic_energy": "F 50%, Sr 42%"}, {"frequency_cm-1": 115, "symmetry": "B (⊥ b)", "relative_intensity": 5, "raman_active": true, "kinetic_energy": "F 88%", "motion": "bends MoF₇ groups"}, {"frequency_cm-1": 116, "symmetry": "A (∥ b)", "relative_intensity": 6, "raman_active": true, "kinetic_energy": "F 77%, Sr 21%"}, {"frequency_cm-1": 119, "symmetry": "B (⊥ b)", "relative_intensity": 7, "raman_active": true, "kinetic_energy": "F 58%, Sr 36%"}, {"frequency_cm-1": 139, "symmetry": "A (∥ b)", "relative_intensity": 0, "raman_active": true, "kinetic_energy": "F 99%", "motion": "turns MoF₇ groups"}, {"frequency_cm-1": 146, "symmetry": "B (⊥ b)", "relative_intensity": 0, "raman_active": true, "kinetic_energy": "F 42%, Sr 39%, Mo 18%"}, {"frequency_cm-1": 147, "symmetry": "A (∥ b)", "relative_intensity": 11, "raman_active": true, "kinetic_energy": "F 54%, Sr 39%"}, {"frequency_cm-1": 159, "symmetry": "B (⊥ b)", "relative_intensity": 2, "raman_active": true, "kinetic_energy": "F 90%", "motion": "bends MoF₇ groups"}, {"frequency_cm-1": 169, "symmetry": "B (⊥ b)", "relative_intensity": 20, "raman_active": true, "kinetic_energy": "Sr 48%, F 47%"}, {"frequency_cm-1": 176, "symmetry": "A (∥ b)", "relative_intensity": 0, "raman_active": true, "kinetic_energy": "F 47%, Sr 44%"}, {"frequency_cm-1": 230, "symmetry": "B (⊥ b)", "relative_intensity": 5, "raman_active": true, "kinetic_energy": "F 85%", "motion": "bends MoF₇ groups"}, {"frequency_cm-1": 234, "symmetry": "A (∥ b)", "relative_intensity": 3, "raman_active": true, "kinetic_energy": "F 80%, Mo 19%", "motion": "bends MoF₇ groups"}, {"frequency_cm-1": 253, "symmetry": "B (⊥ b)", "relative_intensity": 3, "raman_active": true, "kinetic_energy": "F 93%", "motion": "bends MoF₇ groups"}, {"frequency_cm-1": 256, "symmetry": "A (∥ b)", "relative_intensity": 2, "raman_active": true, "kinetic_energy": "F 96%", "motion": "bends MoF₇ groups"}, {"frequency_cm-1": 286, "symmetry": "B (⊥ b)", "relative_intensity": 1, "raman_active": true, "kinetic_energy": "F 95%", "motion": "bends MoF₇ groups"}, {"frequency_cm-1": 287, "symmetry": "A (∥ b)", "relative_intensity": 0, "raman_active": true, "kinetic_energy": "F 97%", "motion": "bends MoF₇ groups"}, {"frequency_cm-1": 297, "symmetry": "A (∥ b)", "relative_intensity": 4, "raman_active": true, "kinetic_energy": "F 78%, Mo 22%", "motion": "bends MoF₇ groups"}, {"frequency_cm-1": 310, "symmetry": "B (⊥ b)", "relative_intensity": 1, "raman_active": true, "kinetic_energy": "F 94%", "motion": "bends MoF₇ groups"}, {"frequency_cm-1": 315, "symmetry": "A (∥ b)", "relative_intensity": 0, "raman_active": true, "kinetic_energy": "F 96%", "motion": "bends MoF₇ groups"}, {"frequency_cm-1": 329, "symmetry": "B (⊥ b)", "relative_intensity": 5, "raman_active": true, "kinetic_energy": "F 77%, Mo 22%", "motion": "bends MoF₇ groups"}, {"frequency_cm-1": 335, "symmetry": "A (∥ b)", "relative_intensity": 0, "raman_active": true, "kinetic_energy": "F 92%", "motion": "bends MoF₇ groups"}, {"frequency_cm-1": 341, "symmetry": "B (⊥ b)", "relative_intensity": 3, "raman_active": true, "kinetic_energy": "F 82%, Mo 17%", "motion": "bends MoF₇ groups"}, {"frequency_cm-1": 345, "symmetry": "B (⊥ b)", "relative_intensity": 6, "raman_active": true, "kinetic_energy": "F 86%", "motion": "bends MoF₇ groups"}, {"frequency_cm-1": 349, "symmetry": "A (∥ b)", "relative_intensity": 0, "raman_active": true, "kinetic_energy": "F 80%, Mo 19%", "motion": "bends MoF₇ groups"}, {"frequency_cm-1": 359, "symmetry": "A (∥ b)", "relative_intensity": 3, "raman_active": true, "kinetic_energy": "F 93%", "motion": "bends MoF₇ groups"}, {"frequency_cm-1": 362, "symmetry": "B (⊥ b)", "relative_intensity": 1, "raman_active": true, "kinetic_energy": "F 94%", "motion": "bends MoF₇ groups"}, {"frequency_cm-1": 375, "symmetry": "A (∥ b)", "relative_intensity": 0, "raman_active": true, "kinetic_energy": "F 93%", "motion": "bends MoF₇ groups"}, {"frequency_cm-1": 386, "symmetry": "B (⊥ b)", "relative_intensity": 0, "raman_active": true, "kinetic_energy": "F 99%", "motion": "bends MoF₇ groups"}, {"frequency_cm-1": 416, "symmetry": "B (⊥ b)", "relative_intensity": 2, "raman_active": true, "kinetic_energy": "F 99%", "motion": "stretches Mo–F antisymmetrically"}, {"frequency_cm-1": 419, "symmetry": "A (∥ b)", "relative_intensity": 9, "raman_active": true, "kinetic_energy": "F 97%", "motion": "stretches Mo–F antisymmetrically"}, {"frequency_cm-1": 434, "symmetry": "A (∥ b)", "relative_intensity": 0, "raman_active": true, "kinetic_energy": "F 98%", "motion": "stretches Mo–F antisymmetrically"}, {"frequency_cm-1": 460, "symmetry": "A (∥ b)", "relative_intensity": 6, "raman_active": true, "kinetic_energy": "F 98%", "motion": "stretches Mo–F antisymmetrically"}, {"frequency_cm-1": 464, "symmetry": "B (⊥ b)", "relative_intensity": 7, "raman_active": true, "kinetic_energy": "F 97%", "motion": "stretches Mo–F antisymmetrically"}, {"frequency_cm-1": 485, "symmetry": "B (⊥ b)", "relative_intensity": 11, "raman_active": true, "kinetic_energy": "F 96%", "motion": "stretches Mo–F antisymmetrically"}, {"frequency_cm-1": 519, "symmetry": "B (⊥ b)", "relative_intensity": 100, "raman_active": true, "kinetic_energy": "F 72%, Mo 27%", "motion": "stretches Mo–F antisymmetrically"}, {"frequency_cm-1": 535, "symmetry": "A (∥ b)", "relative_intensity": 4, "raman_active": true, "kinetic_energy": "F 72%, Mo 28%", "motion": "stretches Mo–F antisymmetrically"}, {"frequency_cm-1": 565, "symmetry": "A (∥ b)", "relative_intensity": 21, "raman_active": true, "kinetic_energy": "F 76%, Mo 23%", "motion": "stretches Mo–F antisymmetrically"}, {"frequency_cm-1": 587, "symmetry": "A (∥ b)", "relative_intensity": 56, "raman_active": true, "kinetic_energy": "F 74%, Mo 26%", "motion": "stretches Mo–F antisymmetrically"}, {"frequency_cm-1": 589, "symmetry": "B (⊥ b)", "relative_intensity": 64, "raman_active": true, "kinetic_energy": "F 79%, Mo 21%", "motion": "stretches Mo–F antisymmetrically"}, {"frequency_cm-1": 608, "symmetry": "B (⊥ b)", "relative_intensity": 12, "raman_active": true, "kinetic_energy": "F 72%, Mo 28%", "motion": "stretches Mo–F antisymmetrically"}, {"frequency_cm-1": 635, "symmetry": "B (⊥ b)", "relative_intensity": 6, "raman_active": true, "kinetic_energy": "F 99%", "motion": "stretches Mo–F symmetrically"}, {"frequency_cm-1": 641, "symmetry": "A (∥ b)", "relative_intensity": 0, "raman_active": true, "kinetic_energy": "F 100%", "motion": "stretches Mo–F symmetrically"}]}, "ground_state": {"method": "r²SCAN+U", "program": "dft", "energy_above_hull_meV_per_atom": 0, "magnetic_order": "ferromagnetic", "kind_of_order_is_decided_in_this_method": false}, "notes_on_the_results": {"notes": ["The Born charges, as means over directions and each element's atoms, are 2.83 for Sr, 4.80 for Mo and −1.09 for F. A line's dipole needn't follow from the mean Born charges, since their principal values run from −2.14 to −0.49 for F.", "The remaining notes are on the crystal's structure and ground state.", "The crystal's relaxation began in space group P2_1/m with 18 atoms in the primitive cell, and didn't keep that symmetry.", "The magnetic order is undecided, since the lowest states are too close to rank with confidence."]}, "run_times": {"this_property": ["r²SCAN+U finite-difference Γ-point phonons with their ground state (18 atoms, 72 k-points, spin-polarised): 11 min on 16 vCPUs (AMD EPYC).", "r²SCAN+U single point with Berry-phase polarisation, 55 runs (18 atoms, 120 k-points, spin-polarised): 24 to 42 s each on 16 vCPUs, summing to 28 min.", "HSE06 single point (18 atoms, 24 k-points, spin-polarised): 2.7 min on 16 vCPUs (AMD EPYC).", "HSE06 DFPT permittivity and Born charges with their ground state (18 atoms, 24 k-points, further k-points of its own for the field's response, spin-polarised): 5.5 min on 32 vCPUs (AMD EPYC).", "Together these used 14 vCPU-hours."]}}